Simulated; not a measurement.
{"what": "Modifying a surface, as before an etch: O replaced by 2 Br, on bare monoclinic HfO₂(-111)", "coverage": "2 exchanges in the cell, which is 1.5 per nm², or 2/3 for each (1×1) cell of the unreconstructed face", "series": "The coverage changes, through 1, 2, 4, 7 and 9 in the cell.", "method": "Plane-wave PAW DFT in our DFT code, with a smooth cutoff centred on 570 eV, a Γ-centred 2×2 mesh, a dipole correction, and Gaussian smearing of 0.02 eV, extrapolated to zero. Slabs and gases were relaxed in r²SCAN+rVV10. RPBE, rev-vdW-DF2 and HSE06 are single points on the r²SCAN+rVV10 structures and lattice, and of those only rev-vdW-DF2 has dispersion. The cell keeps the untreated lattice, so a modified layer can be strained. Energies have no zero-point, thermal or spin–orbit terms, and none is a barrier. Each slab's energy had a search for lower electronic states, spin-polarised ones included (a lighter one in HSE06). Each gas is the lowest of a few shapes, in each functional's own lowest spin, which needn't be the measured ground state.", "starting_surface": "Hf₃₆O₇₂, over 131.0 Å². The slab was cut from the bulk crystal, with 3 trilayers, of which the lowest is held. Its back is bare and relaxed.", "search": "Basin hopping with short anneals, on the learned potentials PET-MAD-XS and PET-MAD-S (1.6), which have no spin, tried 5,824 structures, with the added atoms on the surface, in its bonds and beneath it. The lowest structures on like materials, at a lower coverage (repeated at other sites) and with other added elements were also tried here, first on a learned potential. The surface's own atoms could move, but none was added or lost beyond the exchange, which fixes only the net composition. A structure didn't count if a molecule had come off, if two like added atoms had bonded, if one lay among the held atoms, or if it stood over 6 Å above the starting top. DFT calculated 16 of them and relaxed 4, with PET-MAD-S choosing the optimiser's steps. The lowest in this cell needn't be the real surface's form, nor one that it can reach.", "known_errors": "This surface's values haven't been checked against measurements. On elemental metals, r²SCAN+rVV10 overbound 14 measured adatoms by a mean 12% of their bonds (0.41 eV), and RPBE erred by 5%. Against nine measured enthalpies of reactions among main-group gases, the bare electronic energies were off by a mean 2% (0.16 eV) in r²SCAN+rVV10, 8% in RPBE, 5% in rev-vdW-DF2 and 2% in HSE06. Against four of tungsten's fluorides, which also lack spin–orbit coupling, r²SCAN+rVV10 overbound by a mean 7% (0.9 eV). Removal energies haven't been checked against measurements, and aren't etch rates. They can jump by several eV between coverages, with how well the hole heals. Of about 1,600 whose remaining atoms another calculation also reached, a fifth were over 10% lower with the rest in its lowest known form. RPBE's removal energies can be far below the others'. In one test each on Si, TiN and HfO₂, relaxing the slabs in RPBE at its own volume raised them by 1, 5 and 19% (up to 0.65 eV), which closed under a fifth of that difference. A second search, twice as hard and from another seed, ended over 0.05 eV a cell above or below the first in 3 of 78 plain overlayers, and in 33 of 76 rebuilt layers. Those 33 differed by a median 3% of the mean reaction energy (0.04 eV), and four by over 10%. On the same structures and one k-point, VASP differed from our DFT code by a mean 0.7% in both 173 reaction energies (0.01 eV) and 100 removal energies (0.03 eV).", "lowest_structure_in_r²SCAN+rVV10": "The added atoms lie on the surface, and break none of its back bonds.", "reaction_energies_eV (negative is downhill)": [{"reaction": "O(surface) + 2 HBr(g) → 2 Br(surface) + H₂O(g)", "mean_from_the_starting_surface": {"r²SCAN+rVV10": -2.38, "RPBE": -1.19, "rev-vdW-DF2": -2.0, "HSE06": -1.95}, "methods_on_its_sign": "they agree", "mean_from_1_to_2_in_the_cell": {"r²SCAN+rVV10": -2.26, "RPBE": -1.06, "rev-vdW-DF2": -1.9, "HSE06": -1.84}}, {"reaction": "O(surface) + Br₂(g) → 2 Br(surface) + 1/2 O₂(g)", "mean_from_the_starting_surface": {"r²SCAN+rVV10": -0.94, "RPBE": 0.22, "rev-vdW-DF2": -0.47, "HSE06": -0.42}, "methods_on_its_sign": "they disagree, though the two with dispersion agree"}], "taking_off_an_atom": {"about": "The energy to take one atom of the surface into the gas, alone or with ligands from within 5 Å. PET-MAD-S ranked up to 12 unlike atoms that have enough within that reach, mostly with only their own and the nearest others, and DFT relaxed what the easiest of those left behind. That had no further search, so each value is an upper bound on its reaction's energy in this cell. A lone atom was taken from a modified site. Bonds and moves are net changes, since a like atom can drop into the hole. Only these products were tried.", "from_this_surface": [{"leaves_as": "HfBr₄(g)", "its_unpaired_electrons_in_r²SCAN+rVV10": 0, "energy_eV": {"r²SCAN+rVV10": 9.25, "RPBE": 4.66, "rev-vdW-DF2": 8.01, "HSE06": 7.45}, "methods_on_the_sign": "they agree", "bonds_cut": {"Hf–O": 6, "Hf–Br": 8}, "its_ligands": "It had none of its 4 ligands, and took 4 from other atoms.", "atoms_tried": 1, "largest_move_of_the_rest_Å": 1.2, "with_the_rest_in_its_lowest_known_form": {"about": "Another calculation reached a lower structure of the remaining atoms, by taking HfCl₄ off the surface with O replaced by 2 Cl (2 in the cell). Getting there from this one may take several hops, which weren't calculated.", "energy_eV": {"r²SCAN+rVV10": 8.64, "RPBE": 4.03, "rev-vdW-DF2": 7.42, "HSE06": 6.8}}}]}, "the_modified_layer": {"about": "All in r²SCAN+rVV10, as means over each group. For the surface's own atoms, two numbers are the values before and after the modification. Bonds are judged by distance. A back bond joins two of the starting surface's atoms, other than H and terminal groups, and counts as broken once it's 25% longer or another atom has gone into it. ICOHP (more negative for a stronger covalent bond, and not a bond energy) and the bond order ICOBI come from our DFT code's own, still provisional projection, and compare only between bonds of the same elements. Bader's charges are left out where their basins are in doubt. Löwdin's depend on the projection, and show only trends.", "added_atoms": [{"atoms": "4 Br, bonded to 2 Hf", "height_over_those_Å": 2.14, "Bader_charge_e": -0.65, "Löwdin_charge_e": -0.28, "Br–Hf": {"length_Å": 2.819, "range_Å": [2.68, 3.12], "ICOHP_eV": -2.76, "ICOBI": 0.47}}], "lowest_and_highest_added_atom_over_the_starting_top_Å": [0.83, 1.1], "mean_distance_to_the_nearest_like_added_atom_Å": {"Br": 3.89}, "the_surface's_atoms": [{"atoms": "4 Hf, bonded to 1 Br of the added atoms", "rise_Å": -0.02, "Bader_charge_e": [2.69, 2.67], "change_of_Löwdin_charge_e": -0.07, "back_bonds_an_atom": {"before": 6.5, "kept": 6.0, "lost_in_the_exchange": 0.5}, "kept_back_bonds": {"to": "O", "length_Å": [2.153, 2.139], "ICOHP_eV": [-4.36, -4.42], "ICOBI": [0.529, 0.535]}}, {"atoms": "2 Hf, bonded to 2 Br of the added atoms", "rise_Å": 0.01, "Bader_charge_e": [2.69, 2.66], "change_of_Löwdin_charge_e": -0.11, "back_bonds_an_atom": {"before": 6.0, "kept": 5.0, "lost_in_the_exchange": 1.0}, "kept_back_bonds": {"to": "O", "length_Å": [2.171, 2.12], "ICOHP_eV": [-4.33, -4.7], "ICOBI": [0.541, 0.586]}}], "broken_back_bonds_in_the_cell": 0}, "levels_eV": {"about": "The edges are the highest filled and lowest empty levels on the mesh, from the vacuum over the top face. The whole slab's are often states of its untreated back. They are a thin slab's, which may be surface states, and aren't the bulk's ionisation energy or electron affinity.", "edges": {"r²SCAN+rVV10": {"before": {"whole_slab": [-6.84, -2.36]}, "after": {"whole_slab": [-7.0, -3.07]}}, "HSE06": {"before": {"whole_slab": [-7.53, -1.91]}, "after": {"whole_slab": [-7.53, -2.64]}}}, "rise_of_the_vacuum_level_over_the_held_atoms'_potential": {"r²SCAN+rVV10": 0.69, "RPBE": 0.7, "rev-vdW-DF2": 0.62, "HSE06": 0.71}}, "other_structures": {"others_that_r²SCAN+rVV10_relaxed_to_within_0.01_to_0.2_eV_a_cell": 2, "some_with_other_sites_or_bonds (which needn't be the next lowest)": [{"r²SCAN+rVV10_energy_above_this_one_eV_a_cell": 0.89, "added_atoms": "3 Br bonded to 2 Hf; 1 Br bonded to 1 Hf. Broken bonds of the surface's own: 1. New ones: 2."}]}, "structure": {"about": "Relaxed in r²SCAN+rVV10, in Cartesian Å, and without its 63 deepest atoms.", "cell": [[11.87, 0.0, 0.0], [-4.945, 11.033, 0.0], [0.0, 0.0, 28.0]], "added": ["Br 2.70 6.73 11.88", "Br -3.10 10.54 11.82", "Br 6.76 6.30 11.63", "Br 1.10 9.95 11.61"], "others": ["O 0.31 2.56 10.77", "O -2.30 5.34 10.27", "O 3.31 1.75 10.23", "O 3.95 9.10 10.21", "O 9.49 1.62 10.16", "O -1.53 8.88 9.96", "O 4.12 5.21 9.90", "Hf 4.94 7.23 9.89", "O 0.15 5.18 9.89", "Hf -0.70 10.91 9.87", "Hf -1.15 3.50 9.87", "O 6.35 8.83 9.83", "O 5.73 1.43 9.81", "O 6.57 3.80 9.65", "Hf -1.09 6.92 9.56", "Hf 4.54 3.24 9.55", "Hf 5.15 10.64 9.54", "Hf 2.05 5.69 9.45", "Hf -3.59 9.37 9.44", "Hf 1.41 1.79 9.35", "O 0.88 7.52 9.34", "Hf 7.62 1.99 9.31", "O 0.16 0.15 9.24", "Hf 7.82 5.38 9.19", "Hf 2.16 9.07 9.17", "O -3.20 7.36 8.85", "O 2.40 3.70 8.84", "O 8.03 0.01 8.79", "O -2.36 10.94 8.62", "O 3.27 7.29 8.61", "O 8.86 3.59 8.57", "O 6.07 6.40 8.40", "O 0.45 10.12 8.38", "O -0.22 2.83 8.26", "O -1.14 6.52 7.61", "O 4.53 2.91 7.60", "O 5.12 10.20 7.59", "O 1.63 5.62 7.28", "O -3.97 9.28 7.27", "O 7.23 1.94 7.25", "O 8.04 5.51 7.06", "O 2.42 9.18 7.05", "O 1.77 1.84 7.03"]}, "beyond_DFT": {"method": "The RPA is exact exchange and the random-phase approximation's correlation on PBEsol's orbitals, in our DFT code, as single points without spin on the r²SCAN+rVV10 structures, and rSE adds renormalised single excitations. The slabs have one shifted k-point, or 2×2 where that needed a large correction, and 10 Å or more of vacuum, and the response a cutoff of 200 eV, with our DFT code's own corrections for the mesh and that cutoff. A 2×2 mesh moved three such energies by at most 2%, and six with large corrections by 1 to 22% (about 0.02 eV at most). 400 eV moved three on Si(100) by about 1%. These values haven't been checked against measurements.", "k_mesh": "1×1", "reaction": "O(surface) + 2 HBr(g) → 2 Br(surface) + H₂O(g)", "mean_from_the_starting_surface_eV": {"RPA": -2.19, "RPA+rSE": -2.23}, "doubts": ["rSE may overbind on a metal with an empty d shell: against 13 measured adsorptions on TiO₂ it did so by a mean 29% (0.23 eV), where the plain RPA erred by 8%."]}, "run_times": ["r²SCAN+rVV10 relaxation of the starting surface in our DFT code, with other functionals' single points (108 atoms): 774 s on 16 vCPUs (AMD EPYC).", "r²SCAN+rVV10 relaxations of a gas in our DFT code, with other functionals' single points, 5 runs (2 to 5 atoms): 143 to 800 s each on 8 vCPUs (AMD EPYC).", "relaxations with the treatment undone, on the learned potential PET-MAD-S (1.6): 122 s on 16 vCPUs (AMD EPYC).", "HSE06 single points in our DFT code, from r²SCAN+rVV10's states, 2 runs (108 to 110 atoms): 64 to 92 s each on one H200.", "basin hopping on the learned potentials PET-MAD-XS and PET-MAD-S (1.6), 2 runs (110 atoms): 1,117 to 1,446 s each on 16 vCPUs (AMD EPYC, Intel Xeon).", "r²SCAN+rVV10 relaxations of a coverage's candidates in our DFT code, with other functionals' single points (110 atoms): 2,471 s on 16 vCPUs (AMD EPYC).", "relaxations with a learned potential, and not DFT, 3 runs (110 atoms): 1 s each on one shared H100.", "r²SCAN+rVV10 relaxations of the surfaces that products leave behind, in our DFT code, with other functionals' single points (105 atoms): 939 s on 16 vCPUs (Intel Xeon).", "the RPA on PBEsol's orbitals, in our DFT code, 3 runs (2 to 110 atoms): 13 to 52 s each on one H200.", "the RPA on PBEsol's orbitals, in our DFT code (3 atoms): 14 s on one H100."]}